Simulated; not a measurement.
{"material": "Hf₅Sn₃ on Ge(111)", "family": "metallic compounds on silicon and germanium", "design": {"semiconductor": "Ge", "face": "(111)", "contact": "Hf5Sn3"}, "name": "Hf₅Sn₃ on Ge(111)", "semiconductor": "Ge", "semiconductor_face": "(111)", "contact": "Hf5Sn3", "contact_structure": "relaxed from COD 1523285", "contact_space_group": "P6_3/mcm", "spin": "none, so any magnetic order is left out", "terminating_element": null, "segregated_element": null, "method": "Periodic cells of alternating semiconductor and contact, each with two interfaces and its own orientation of the contact, which takes the strain. The learned potential PET-MAD chose each cell's endings and arrangement. Our DFT code then relaxed all but the semiconductor's middle in r²SCAN (PAW, 480 eV). A barrier joins r²SCAN's Fermi level to the bulk's HSE06 band edges through the electrostatic potential in that middle, with spin–orbit coupling in the valence edge. It and the interface energy are means of the cell's two interfaces. The interface energy is against the bulk semiconductor and the strained contact, whose strain energy is the learned potential's, at the chemical potentials given, which are in the middle of any range that is left free, and against the pure element for any added atoms. That with no reservoir has each cell at the potentials that favour it least, of those that the two crystals allow. A relaxation has settled once its forces are under 0.12 eV/Å and the next step promises under 0.03 eV, or once they are under 0.35 eV/Å and two steps have gained under 0.03 eV.", "check_against_measurements": {"summary": "This method failed its comparison with measurements on such contacts. Against published barriers of 12 compound contacts on Si and Ge, half of them sputtered nitrides and most with one reading, it was 0.30 eV off (root mean square). The difference between two contacts was 0.36 eV off, which is worse than the 0.26 eV of predicting none, and had the right sign in only 7 of 18 pairs that differ by 0.2 eV or more. Three of the nitrides, including the worst miss, had an amorphous layer at the interface, which the calculation lacks, but it fails without them too. SiGe and interface energies are unchecked. So these values are this method's, and aren't known to be a real contact's.", "properties": {}}, "known_limit": "In the comparison with measurements, six of the seven contacts on Ge whose electron barriers were calculated under 0.35 eV measure 0.49 to 0.60 eV. So a low calculated electron barrier on Ge, or a high one for holes, is probably not a real contact's.", "notes": ["every interface is clean and at 0 K; the search lets the outer 3 to 4 Å of each crystal mix, which for a reactive metal can take up most or all of the contact, as that may be only 11 Å thick", "the search is short and can miss the lowest arrangement, and the barriers have no image lowering or band bending", "the k-mesh is shifted to leave out the zone's centre, so states at a band's very edge aren't sampled; a negative barrier means that the Fermi level lies in the band, and its size is rough", "VASP supplied the band edges' small steps from the k-mesh to the true extrema, and the spin–orbit shift"], "caution": "Some of these results are doubtful; see the notes after them.", "electron_barrier_eV": 0.44, "hole_barrier_eV": 0.22, "hse06_band_gap_eV": 0.65, "interface_energy_J_per_m2": 0.19, "interface_energy_with_no_reservoir_J_per_m2": 0.5, "values_are": "means over the cells", "cells_without_a_result": 0, "barrier_standard_error_eV": 0.14, "barrier_standard_error_is": "from the 0.14 eV by which such a contact's cells usually scatter", "chemical_potentials_against_the_elements_eV": {"Ge": 0.0, "Hf": -0.38, "Sn": -0.64}, "cells": [{"contact_face": "(0001)", "contact_strains_percent": [-4.5, -4.5], "area_angstrom2": 55.8, "formula": "Ge60Hf29Sn14", "electron_barrier_eV": 0.44, "hole_barrier_eV": 0.22, "interface_energy_J_per_m2": 0.19, "rough_electron_barriers_at_the_semiconductors_upper_and_lower_faces_from_the_field_in_its_middle_eV": [0.35, 0.52], "depth_of_the_deepest_atom_whose_bonding_differs_from_the_bulks_angstrom": 4.1, "k_mesh": [4, 4, 1], "largest_force_eV_per_angstrom": 0.066, "relaxation_settled": true, "thickest_mixed_layer_angstrom": 2.7, "contact_atoms": 43, "contact_atoms_over_3.6_angstrom_from_the_semiconductors": 22, "structure_from_the_learned_potential": {"lattice_angstrom": [[8.027, 0.0, 0.0], [-4.013, 6.951, 0.0], [-0.819, -2.121, 40.028]], "species": ["Hf", "Hf", "Hf", "Ge", "Hf", "Hf", "Sn", "Sn", "Hf", "Hf", "Ge", "Hf", "Ge", "Ge", "Ge", "Ge", "Ge", "Ge", "Ge", "Ge", "Ge", "Ge", "Ge", "Ge", "Ge", "Ge", "Ge", "Ge", "Ge", "Ge", "Ge", "Ge", "Ge", "Ge", "Ge", "Ge", "Ge", "Ge", "Ge", "Ge", "Ge", "Ge", "Ge", "Ge", "Ge", "Ge", "Ge", "Ge", "Ge", "Ge", "Ge", "Ge", "Ge", "Ge", "Ge", "Ge", "Ge", "Ge", "Ge", "Ge", "Ge", "Ge", "Ge", "Ge", "Ge", "Ge", "Hf", "Ge", "Ge", "Ge", "Ge", "Hf", "Hf", "Sn", "Sn", "Sn", "Hf", "Hf", "Hf", "Hf", "Hf", "Sn", "Hf", "Sn", "Sn", "Hf", "Hf", "Hf", "Hf", "Hf", "Sn", "Hf", "Sn", "Sn", "Hf", "Hf", "Hf", "Sn", "Hf", "Sn", "Sn", "Hf", "Hf"], "cartesian_positions_angstrom": [[2.416, 1.247, -16.175], [2.392, 5.809, -16.147], [0.075, 3.618, -15.177], [-0.032, 6.352, -15.04], [5.374, 1.828, -14.899], [-2.598, 5.159, -14.84], [-0.007, 0.741, -14.679], [3.03, 3.51, -14.51], [1.976, 6.0, -12.953], [2.554, 0.894, -12.953], [-0.801, 5.136, -12.776], [-0.279, 2.498, -12.387], [5.041, 1.735, -12.195], [4.278, 4.92, -12.028], [2.145, 3.444, -11.417], [0.171, 0.222, -11.14], [0.26, 6.682, -10.977], [-2.089, 3.651, -10.826], [2.051, 3.463, -8.835], [0.026, 0.023, -8.676], [-0.002, 6.895, -8.558], [5.973, 3.502, -8.427], [2.014, 1.192, -7.816], [0.061, 4.571, -7.786], [6.034, 1.133, -7.789], [3.943, 4.674, -7.773], [2.007, 1.158, -5.325], [0.0, 4.634, -5.325], [6.02, 1.158, -5.325], [4.013, 4.634, -5.325], [4.013, 2.317, -4.506], [2.007, 5.793, -4.506], [0.0, 2.317, -4.506], [-2.007, 5.793, -4.506], [4.013, 2.317, -2.048], [2.007, 5.793, -2.048], [0.0, 2.317, -2.048], [-2.007, 5.793, -2.048], [-2.007, 3.476, -1.229], [-4.013, 6.951, -1.229], [2.007, 3.476, -1.229], [0.0, 6.951, -1.229], [6.02, 3.476, 1.229], [4.013, 6.951, 1.229], [2.007, 3.476, 1.229], [0.0, 6.951, 1.229], [0.0, 4.634, 2.048], [2.007, 1.158, 2.048], [4.013, 4.634, 2.048], [6.02, 1.158, 2.048], [0.0, 4.634, 4.506], [2.007, 1.158, 4.506], [4.013, 4.634, 4.506], [6.02, 1.158, 4.506], [2.007, 5.793, 5.325], [4.013, 2.317, 5.325], [-2.007, 5.793, 5.325], [0.0, 2.317, 5.325], [-1.954, 5.875, 7.765], [3.995, 2.368, 7.777], [2.258, 5.755, 7.801], [-0.011, 2.406, 7.836], [0.191, 6.842, 8.461], [-2.077, 3.587, 8.656], [1.967, 3.507, 8.827], [0.144, 0.116, 8.822], [3.278, 1.409, 10.514], [0.208, 5.848, 10.907], [4.67, 3.669, 10.887], [0.416, 1.423, 11.088], [5.797, 1.379, 11.541], [1.746, 3.798, 11.633], [-2.486, 6.007, 11.762], [-0.745, 4.175, 13.365], [2.379, 1.407, 13.376], [3.222, 5.547, 13.531], [0.659, 6.723, 13.577], [4.7, 3.032, 13.635], [-0.527, 1.377, 13.702], [-2.347, 6.02, 14.908], [1.628, 3.673, 14.915], [4.068, 4.155, 16.438], [3.768, 1.381, 16.339], [0.062, 5.559, 16.408], [0.847, 1.374, 16.44], [-1.398, 3.043, 16.429], [2.617, 6.666, 16.498], [1.654, 3.7, 17.899], [-2.346, 6.019, 17.894], [0.696, 6.661, 19.359], [2.492, 1.385, 19.394], [4.711, 3.05, 19.434], [-0.762, 4.143, 19.36], [3.257, 5.571, 19.351], [-0.412, 1.383, 19.325], [-2.382, 6.002, 20.847], [1.649, 3.731, 20.85], [4.024, 4.18, 22.354], [3.772, 1.404, 22.483], [0.028, 5.583, 22.307], [0.847, 1.402, 22.262], [-1.423, 3.074, 22.283], [2.588, 6.705, 22.188]]}, "structure_relaxed_in_r2scan": {"lattice_angstrom": [[8.027, 0.0, 0.0], [-4.013, 6.951, 0.0], [-0.756, -2.104, 39.967]], "species": ["Hf", "Hf", "Hf", "Ge", "Hf", "Hf", "Sn", "Sn", "Hf", "Hf", "Ge", "Hf", "Ge", "Ge", "Ge", "Ge", "Ge", "Ge", "Ge", "Ge", "Ge", "Ge", "Ge", "Ge", "Ge", "Ge", "Ge", "Ge", "Ge", "Ge", "Ge", "Ge", "Ge", "Ge", "Ge", "Ge", "Ge", "Ge", "Ge", "Ge", "Ge", "Ge", "Ge", "Ge", "Ge", "Ge", "Ge", "Ge", "Ge", "Ge", "Ge", "Ge", "Ge", "Ge", "Ge", "Ge", "Ge", "Ge", "Ge", "Ge", "Ge", "Ge", "Ge", "Ge", "Ge", "Ge", "Hf", "Ge", "Ge", "Ge", "Ge", "Hf", "Hf", "Sn", "Sn", "Sn", "Hf", "Hf", "Hf", "Hf", "Hf", "Sn", "Hf", "Sn", "Sn", "Hf", "Hf", "Hf", "Hf", "Hf", "Sn", "Hf", "Sn", "Sn", "Hf", "Hf", "Hf", "Sn", "Hf", "Sn", "Sn", "Hf", "Hf"], "cartesian_positions_angstrom": [[2.369, 1.218, -16.157], [2.334, 5.789, -16.11], [0.167, 3.595, -15.086], [-0.07, 6.331, -15.011], [5.352, 1.79, -14.923], [-2.602, 5.16, -14.842], [-0.049, 0.706, -14.628], [3.062, 3.487, -14.518], [1.904, 5.93, -12.916], [2.52, 0.917, -12.953], [-0.806, 5.115, -12.734], [-0.247, 2.507, -12.329], [5.077, 1.643, -12.212], [4.308, 5.0, -12.059], [2.11, 3.492, -11.386], [0.26, 0.247, -11.091], [0.065, 6.766, -10.953], [-2.172, 3.627, -10.853], [2.095, 3.446, -8.825], [0.058, 0.031, -8.645], [0.001, 6.875, -8.524], [5.996, 3.485, -8.431], [2.035, 1.195, -7.797], [0.092, 4.545, -7.794], [6.045, 1.117, -7.795], [3.963, 4.679, -7.777], [2.007, 1.158, -5.325], [0.0, 4.634, -5.325], [6.02, 1.158, -5.325], [4.013, 4.634, -5.325], [4.013, 2.317, -4.506], [2.007, 5.793, -4.506], [0.0, 2.317, -4.506], [-2.007, 5.793, -4.506], [4.013, 2.317, -2.048], [2.007, 5.793, -2.048], [0.0, 2.317, -2.048], [-2.007, 5.793, -2.048], [-2.007, 3.476, -1.229], [-4.013, 6.951, -1.229], [2.007, 3.476, -1.229], [0.0, 6.951, -1.229], [6.02, 3.476, 1.229], [4.013, 6.951, 1.229], [2.007, 3.476, 1.229], [0.0, 6.951, 1.229], [0.0, 4.634, 2.048], [2.007, 1.158, 2.048], [4.013, 4.634, 2.048], [6.02, 1.158, 2.048], [0.0, 4.634, 4.506], [2.007, 1.158, 4.506], [4.013, 4.634, 4.506], [6.02, 1.158, 4.506], [2.007, 5.793, 5.325], [4.013, 2.317, 5.325], [-2.007, 5.793, 5.325], [0.0, 2.317, 5.325], [-1.977, 5.894, 7.789], [3.976, 2.399, 7.789], [2.251, 5.749, 7.787], [-0.034, 2.458, 7.808], [0.192, 6.841, 8.451], [-2.108, 3.616, 8.703], [1.919, 3.546, 8.875], [0.091, 0.183, 8.749], [3.245, 1.415, 10.454], [0.367, 5.89, 10.897], [4.593, 3.65, 10.953], [0.407, 1.296, 11.056], [5.746, 1.334, 11.631], [1.718, 3.716, 11.653], [-2.347, 5.94, 11.818], [-0.712, 4.127, 13.436], [2.47, 1.37, 13.415], [3.263, 5.536, 13.423], [0.686, 6.632, 13.644], [4.747, 3.031, 13.707], [-0.428, 1.341, 13.696], [-2.348, 5.994, 14.914], [1.695, 3.672, 14.899], [4.091, 4.141, 16.462], [3.754, 1.363, 16.47], [0.075, 5.532, 16.419], [0.861, 1.37, 16.433], [-1.383, 3.02, 16.466], [2.642, 6.642, 16.447], [1.67, 3.673, 17.904], [-2.331, 6.023, 17.901], [0.706, 6.684, 19.313], [2.503, 1.381, 19.421], [4.701, 3.079, 19.373], [-0.749, 4.144, 19.371], [3.246, 5.582, 19.339], [-0.382, 1.383, 19.272], [-2.392, 5.989, 20.826], [1.668, 3.731, 20.839], [4.036, 4.155, 22.343], [3.681, 1.388, 22.468], [0.029, 5.579, 22.255], [0.81, 1.398, 22.199], [-1.427, 3.073, 22.302], [2.598, 6.656, 22.27]]}}], "notes_on_the_results": {"notes": ["in its cell the two crystals have mixed, so the interface isn't abrupt: the barrier there is that of the mixed layer found, and not of the contact's own crystal and face, and the interface energy includes the heat of that reaction, as far as this thin cell and short search let it go", "the search could add or remove atoms at the chemical potentials given, as if from a reservoir, and the interface energy includes what that gained; had the two crystals been their only source, with pure elements left over, the same cells would give 0.50 J/m², or less if those elements reacted in turn"]}, "run_times": ["structure search with the learned potential PET-MAD (103 atoms): 954 s on 16 vCPUs (AMD EPYC).", "r²SCAN relaxation in our DFT code (103 atoms): 327 s on 16 vCPUs (Intel Xeon).", "r²SCAN single point in our DFT code (103 atoms): 609 s on 16 vCPUs (AMD EPYC)."]}